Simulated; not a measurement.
{"formula": "Sc2Hf2Zr", "space_group": "R-3m", "property": "plasma frequency and Fermi velocity", "method": {"name": "r²SCAN", "program": "The DFT code and BoltzTraP2 26.3.1", "known_error": "In our tests on 28 metals, its plasma frequencies missed the measured ones by 13% in the median and were mostly too high, most of all in the magnets Fe and FeSn, at 1.7 and 2.6 times the measured."}, "notes": ["BoltzTraP2 interpolated the bands from 196 irreducible k-points. The sums over the Fermi surface are at 300 K, without spin–orbit coupling. The plasma frequency is Drude's, unscreened. All electrons are taken to have one mean free path λ, which isn't calculated. Correlations that make electrons heavier are left out.", "These are the figures of the magnetic order that is given, and can change much with that order."], "caution": "The crystal's structure or ground state is in some doubt; see the notes after the results.", "values": {"plasma_frequency_eV": 2.96, "rms_fermi_velocity_1e5_m_per_s": 2.52, "resistivity_times_mean_free_path_1e-16_ohm_m2": 15.2, "lowest_plasma_frequency_eV": 1.94, "highest_plasma_frequency_eV": 3.35, "resistivity_times_mean_free_path_along_best_axis_1e-16_ohm_m2": 12.1, "resistivity_times_mean_free_path_along_worst_axis_1e-16_ohm_m2": 31.8}, "structure": {"cell": {"a": 3.197, "c": 39.69}, "sites": [["Sc", "6c", 0, 0, 0.4006], ["Hf", "6c", 0, 0, 0.1978], ["Zr", "3a", 0, 0, 0]], "relaxed_in": "r²SCAN", "starting_structure": "a calculated one from the Alexandria database"}, "ground_state": {"method": "r²SCAN", "program": "dft", "energy_above_hull_meV_per_atom": 96, "magnetic_order": "antiferromagnetic"}, "notes_on_the_results": {"notes": ["The plasma frequency is 3.35 eV in the ab plane and 1.94 along c, with a root mean square of 2.96. On their own k-mesh, these sums have 1.23 states per eV and atom at the Fermi level.", "The resistivity times λ is 12.1 × 10⁻¹⁶ Ω m² in the ab plane and 31.8 along c, with a harmonic mean of 15.2.", "The remaining notes are on the crystal's structure and ground state.", "DFT often gives a metal weak moments that the real one lacks, so this one's may not be real."]}, "run_times": {"this_property": ["r²SCAN single point with band energies (5 atoms, 675 k-points, bands at 72 k-points, spin-polarised): 2.8 min on 4 vCPUs (Intel Xeon).", "r²SCAN single point with band energies, 2 runs (5 atoms, 675 k-points, spin-polarised): 50 s (bands at 196 k-points) and 54 s (bands at 320 k-points) on 16 vCPUs (Intel Xeon).", "BoltzTraP2, band interpolation and Boltzmann transport, 2 runs (5 atoms, 16 bands): 4 s (196 irreducible k-points) and 5 s (72 irreducible k-points) on 4 vCPUs (AMD EPYC).", "Together these used 40 vCPU-minutes."]}}